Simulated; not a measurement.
{"formula": "Cs2NaUOF5", "space_group": "I4mm", "property": "magnetic ordering temperature, exchange couplings and magnons", "method": {"name": "r²SCAN+U (U = 1 eV on uranium) fit to collinear orders' energies, with a classical Monte Carlo", "program": "The DFT code and UppASD 6.0.2", "known_error": "Our tests had too few crystals with such spins to give its error."}, "notes": ["These values belong to the calculated collinear order, which may well not be the real one, and another order would have others.", "The couplings are from the energies of collinear orders, with the relaxed crystal held. 14 runs were made, in cells of up to 40 atoms. The k-meshes have 12 to 36 points. The order's distortion, which is averaged out of the structure, is left out of these runs too. It lowers the calculated order, so the model can understate that order's stability and its ordering temperature.", "The remaining notes are on the crystal's structure and ground state.", "The ground state's moments on uranium are the spins alone, without the orbital moments that spin–orbit coupling brings. The real moments on uranium, and their order, may be quite different, or they may vanish.", "In our tests on UO₂, CeO₂ and CeF₃, the gap in r²SCAN+U was about 1 to 3 eV too narrow (against the measured gaps in Chen and Kaltsoyannis, J. Phys. Chem. C 126, 11426, 2022; Lukens et al., Chemical Science, 2023; and Itoh et al., Journal of Luminescence, 2009).", "With spin–orbit coupling a gap in r²SCAN+U is usually too narrow, so it needn't be nearer the real one than the gap without.", "r²SCAN+U can choose the wrong magnetic order, or give one to a crystal that really has none."], "caution": "Some of these results are doubtful; see the notes after them.", "structure": {"cell": {"a": 6.534, "c": 9.05}, "sites": [["Cs", "4b", 0, 0.5, 0], ["Na", "2a", 0, 0, 0.2371], ["U", "2a", 0, 0, 0.7597], ["O", "2a", 0, 0, 0.9755], ["F", "2a", 0, 0, 0.5102], ["F", "8c", 0.2481, 0.2481, 0.7476]], "relaxed_in": "r²SCAN+U (U = 1 eV on uranium)", "starting_structure": "a calculated one from the Alexandria database"}, "values": {"curie_temperature_K": null}, "ground_state": {"method": "r²SCAN+U", "program": "dft", "energy_above_hull_meV_per_atom": 43, "magnetic_order": "ferromagnetic", "kind_of_order_is_decided_in_this_method": false}, "notes_on_the_results": {"notes": ["Because of the f moments of U, none of the figures below is given as a value.", "They are fitted to E = −Σ J e·e over pairs of unit vectors, so a positive J favours parallel spins. There are 4 couplings, out to 9.2 Å, which take in those of longer bonds. The fit misses the energies by 0.00 meV per spin, where those energies span 0.03 meV per spin. The spins are U 2.0 μB, by the orders' net moments. Spin–orbit coupling is left out, and the functional describes the f moments of U badly, so what follows may be far from the truth.", "No coupling reaches 0.01 meV, so its spins are as good as free, and there are no values.", "The remaining notes are on the crystal's structure and ground state.", "The magnetic order is undecided, since the lowest states are too close to rank with confidence.", "An order of the f orbitals strains the crystal by up to 0.4% and shifts atoms by up to 0.03 Å, which is averaged out in the structure that is given."]}, "run_times": {"this_property": ["r²SCAN+U single point, 6 runs (20 atoms, spin-polarised): from 91 s (36 k-points) to 2.5 min (32 k-points) on 4 vCPUs (Intel Xeon), summing to 11 min.", "r²SCAN+U single point, 8 runs (40 atoms, spin-polarised): from 45 s to 2.5 min (both of those: 16 k-points) on 16 vCPUs, summing to 12 min.", "Together these used 4.0 vCPU-hours."]}}